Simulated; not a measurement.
{"formula": "Tb3Fe5O12", "space_group": "Ia-3d", "property": "the elastic constants, and the bulk, shear and Young's moduli", "method": {"name": "small strains, starting from the crystal as relaxed in PBE+U (U = 3.5 eV on Fe)", "program": "our DFT code", "run_in": "PBE+U", "as_run": ["Our DFT code strained the relaxed crystal, in PBE+U."], "in_general": "The cell is strained slightly along each independent direction, its atoms are relaxed, and the elastic constants are read from the stresses, in the ground state's own method and magnetic order. The moduli are Hill's means for a dense polycrystal at 0 K. They say how a perfect crystal gives at first, and nothing of when it yields or breaks. Our DFT code, VASP or ABINIT gives the forces and stresses, and our own scripts fit the constants to them. Outside our DFT code they also relax the atoms, and they correct VASP's stress for its cutoff.", "caveats": ["Our PAW files hold the 4f electrons of Tb in the core, as those of a trivalent ion, so its 4f moments and levels are left out unless a method treats that shell by name."]}, "notes": ["Our DFT code strained the relaxed crystal, in PBE+U."], "structure": {"cell": {"a": 12.526}, "sites": [["Tb", "24c", 0.125, 0, 0.25], ["Fe", "16a", 0, 0, 0], ["Fe", "24d", 0.375, 0, 0.25], ["O", "96h", 0.0268, 0.0566, 0.6508]], "relaxed_in": "PBE+U (U = 3.5 eV on Fe)", "starting_structure": "a measured one from the Crystallography Open Database"}, "values": {"bulk_modulus_in_GPa": 148, "shear_modulus_in_GPa": 69, "Young's_modulus_in_GPa": 180}, "notes_on_the_results": {"notes": ["Elastic constants in GPa (atoms relaxed under strains of about 1%): C₁₁ = 242, C₁₂ = 102, C₄₄ = 68.6.", "A polycrystal, by Hill's mean: bulk modulus 148 GPa, shear modulus 69.2 GPa, Young's modulus 180 GPa, Poisson's ratio 0.30."]}, "run_times": {"this_calculation": ["Our DFT code, PBE+U relaxation in a fixed cell for the elastic constants, 3 runs (80 atoms, 3×3×3 k-mesh, spin-polarised): from 1.8 min (2 steps) to 9.8 min (6 steps) on 16 vCPUs, summing to 19 min."]}}